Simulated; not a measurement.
{"material": "amorphous SiO₂/largely crystalline HfO₂ with an oxide layer of 50% Pr and 50% W", "family": "dipole layers between amorphous silica and largely crystalline hafnia", "design": {"dopant": "Pr", "codopant": "W", "share": 50}, "added_cations_1e14_per_cm2": {"Pr": 3.63, "W": 3.63}, "method": "Learned potentials made this structure. NEP89 quenched the two films, and PET-MAD relaxed them, and then, with every mass set to 25 u, melted the middle of the stack at 5000 K, held it at 3200 K for 4.5 ps, cooled it to 1400 K in 9 ps and then to 100 K, and relaxed it. r²SCAN in our DFT code at 500 eV (PAW, Γ point, dipole correction) then relaxed it for up to 12 steps, towards 0.12 eV/Å. Atoms tagged 0 stayed where the potentials put them, and those tagged 2 moved as one body. The undoped stacks' and crystalline oxides' values were calculated beforehand in our DFT code, with the same PAW files. A threshold shift is the vacuum step of a blank, which is the same stack with a layer of HfO₂, less this stack's. The learned potential is poor for open 4f shells, so it melted La in place of Pr, and only the DFT relaxation tells the two apart. There Pr is trivalent, with its 4f electrons held in the core, so their levels are left out of the gap.", "check_against_measurements": "This method missed its check: for six elements, differences between mean shifts were 0.32 V off, where 0.25 was allowed and predicting no change gives 0.44. That supports a large change's direction, and not its size. The other quantities are unchecked. No measured shift was compared for Pr. No measured shift was compared for W.", "limits": "There is no silicon channel, gate metal or fixed charge, and the layer was put at the interface by hand. The potentials have no explicit long-range electrostatics. PET-MAD's energies favour large dipoles more than r²SCAN's do, so it probably exaggerates differences between layers. The slab's free faces can set its gap. The melt's height is fixed by an assumed volume for each oxide, which the added thickness mostly repeats.", "note": "This is one small glass. Its step scatters from glass to glass by 0.6 to 1.2 V, depending on the layer, so only the mean of many is a prediction. A state's shares are as our DFT code divides it among the atoms, and another division would give other shares.", "caution": "Some of these results are doubtful; see the notes after them.", "zero_of_the_shifts": "The blank only adds HfO₂ to HfO₂, which should shift nothing, yet its vacuum step lies 0.26 ± 0.05 V from that of the stack with no layer, for an unknown cause. So the zero of these shifts is unsure by about that much, and those from the blank were mostly more negative than the measured ones.", "threshold_shift_of_all_cells_V": {"mean": -0.408, "standard_error": 0.081, "cells": 127, "mean_from_the_stack_with_no_layer": -0.145}, "r2SCAN": {"vacuum_step_hafnia_less_silica_eV": -1.797, "slab_gap_eV": 3.12, "highest_filled_state_shares": {"O": 0.94, "Si": 0.0, "Hf": 0.03, "Pr": 0.01, "W": 0.01}, "lowest_empty_state_shares": {"O": 0.4, "Si": 0.0, "Hf": 0.03, "Pr": 0.02, "W": 0.54}, "threshold_shift_V": 0.204, "largest_force_left_eV_per_angstrom": 0.219, "dopants": {"Pr": {"effective_coordination_number": 5.81, "oxygen_bond_angstrom": 2.415, "share_of_its_oxygens_on_Si": 0.27, "share_of_its_oxygens_on_Hf": 0.41}, "W": {"effective_coordination_number": 4.95, "oxygen_bond_angstrom": 1.86, "share_of_its_oxygens_on_Si": 0.29, "share_of_its_oxygens_on_Hf": 0.33}}, "Si_O_Si_bridges": 43, "oxygens_on_one_Si": 10, "O_O_bonds": 0}, "structure_from_the_learned_potentials": {"cell_angstrom": [10.5, 10.5, 30.0], "elements": "O O O Si O O Si O O Si Si Si O O Si Si O Si O Si O Si Si Si O O Si O Si O O O Si Si O O Si O O Si O O Si O O O O O O O O O O Si O Si Si O O Si O O O O O O O O Si O O O O O O O Hf Hf Hf Hf Hf Hf O Hf O Hf O O O O Hf O Hf O O O Hf O O Hf O O O O O O Hf Hf O O O O Hf Hf O O O O O O O O O O Hf O O O O O Hf Hf Hf Hf O Hf O Hf O O O O O Hf O O O O O Pr O O W Pr O O W O O W O W Pr O O O O O O Pr", "tags": "10010000100000111011110111110010001010000100001011110011000110000111010121122221211111121222112222112211111121212121211121222121221122221212122111111111111111111111111111", "positions_angstrom": [[10.447, 5.761, 17.135], [1.394, 6.51, 7.422], [8.62, 4.161, 5.164], [10.316, 6.482, 11.096], [8.257, 10.079, 8.704], [5.277, 7.773, 5.636], [3.845, 8.242, 6.204], [9.301, 0.424, 6.602], [5.181, 8.319, 10.141], [4.896, 7.31, 8.915], [1.675, 0.043, 8.79], [8.517, 4.153, 8.292], [9.757, 8.275, 7.336], [2.667, 0.768, 7.753], [8.134, 0.053, 10.259], [7.587, 3.008, 10.676], [6.424, 2.892, 11.92], [6.628, 7.547, 6.49], [4.32, 6.016, 9.731], [2.917, 1.689, 10.878], [3.908, 2.206, 9.742], [5.886, 9.002, 11.431], [4.367, 3.67, 6.207], [3.92, 8.189, 13.282], [9.191, 9.854, 11.311], [8.796, 6.473, 11.645], [7.371, 6.51, 12.381], [0.685, 7.346, 12.153], [2.022, 5.938, 6.039], [6.277, 7.185, 8.057], [6.636, 10.27, 10.808], [3.202, 4.806, 6.072], [3.911, 0.792, 6.742], [8.727, 9.536, 7.254], [6.479, 2.614, 9.491], [3.847, 7.892, 7.808], [9.442, 0.203, 12.702], [3.892, 2.138, 5.784], [4.679, 3.568, 7.796], [0.535, 7.675, 8.142], [0.061, 2.708, 6.333], [6.293, 5.717, 11.445], [7.195, 4.681, 5.835], [7.486, 8.92, 6.422], [1.434, 8.998, 8.386], [0.747, 5.16, 5.322], [8.167, 0.741, 13.493], [3.81, 9.864, 5.961], [0.01, 7.082, 9.587], [8.417, 1.593, 10.59], [4.734, 9.36, 12.509], [3.889, 1.73, 12.212], [7.202, 4.192, 7.372], [10.064, 4.243, 5.984], [6.9, 8.066, 12.287], [4.683, 5.736, 11.3], [5.148, 2.332, 8.725], [7.341, 6.294, 5.773], [0.371, 0.977, 8.589], [4.868, 3.013, 12.475], [2.258, 0.287, 10.312], [2.702, 7.331, 5.45], [9.688, 4.899, 7.435], [8.979, 2.593, 8.409], [5.714, 4.137, 5.357], [0.444, 3.787, 13.744], [0.335, 4.931, 11.167], [8.174, 4.38, 9.856], [9.943, 1.676, 7.457], [4.146, 4.291, 11.767], [5.21, 1.019, 7.738], [4.101, 6.775, 12.429], [9.985, 0.868, 24.836], [8.129, 6.707, 18.606], [3.101, 5.794, 17.335], [1.236, 3.261, 22.82], [2.988, 4.678, 23.301], [1.236, 2.015, 24.408], [8.242, 7.26, 24.411], [1.661, 4.792, 16.469], [6.488, 4.679, 23.3], [10.093, 5.772, 19.176], [1.534, 1.594, 19.537], [8.184, 8.37, 20.652], [2.558, 5.185, 14.82], [2.984, 1.592, 18.132], [1.34, 6.945, 19.152], [8.247, 8.509, 22.828], [9.941, 4.492, 21.107], [1.238, 5.788, 23.02], [9.989, 9.924, 23.314], [1.239, 8.51, 22.828], [1.035, 3.168, 20.713], [10.226, 9.646, 13.728], [9.992, 8.556, 24.79], [2.987, 8.558, 24.784], [8.237, 2.013, 24.406], [2.986, 3.311, 24.776], [2.398, 8.682, 13.291], [2.985, 5.74, 19.482], [9.986, 3.309, 24.781], [4.737, 0.54, 23.017], [8.203, 9.949, 19.315], [4.379, 7.28, 18.935], [6.438, 9.667, 21.215], [4.884, 9.802, 19.127], [4.595, 8.473, 20.656], [1.282, 8.346, 20.673], [4.739, 5.792, 23.013], [3.017, 4.112, 21.028], [6.485, 3.309, 24.772], [1.379, 8.135, 15.585], [2.985, 9.926, 23.31], [6.331, 0.529, 19.67], [2.992, 6.115, 24.829], [6.459, 1.927, 21.135], [8.239, 0.536, 23.022], [10.037, 9.693, 21.182], [6.455, 7.276, 20.307], [9.828, 7.22, 20.629], [2.987, 0.87, 24.832], [6.667, 4.482, 21.168], [1.235, 0.538, 23.023], [4.735, 3.266, 22.817], [6.487, 9.927, 23.309], [4.646, 2.012, 19.24], [6.489, 6.116, 24.828], [9.83, 1.928, 20.734], [8.243, 3.261, 22.82], [8.24, 5.789, 23.017], [8.189, 3.176, 20.683], [5.007, 3.393, 20.701], [4.736, 2.016, 24.402], [4.74, 7.262, 24.407], [9.988, 6.114, 24.833], [9.989, 4.676, 23.305], [7.488, 2.118, 18.956], [1.239, 7.261, 24.412], [3.018, 7.054, 21.023], [6.49, 8.558, 24.781], [2.938, 9.602, 21.178], [4.738, 8.514, 22.825], [6.485, 0.869, 24.83], [10.175, 0.338, 19.456], [8.923, 3.836, 16.033], [6.58, 4.976, 17.36], [7.242, 5.893, 13.898], [7.252, 1.886, 16.417], [4.953, 4.953, 19.347], [3.363, 8.47, 16.991], [8.889, 4.034, 18.813], [3.135, 0.128, 16.95], [8.494, 2.679, 17.401], [8.464, 6.265, 16.01], [9.948, 6.892, 14.378], [6.007, 7.416, 17.078], [0.175, 3.304, 12.126], [10.482, 1.428, 12.482], [1.715, 2.741, 11.178], [0.689, 8.126, 13.927], [8.797, 3.451, 12.051], [6.19, 6.357, 18.506], [7.598, 2.787, 14.114], [2.397, 3.03, 16.981], [1.02, 9.512, 19.036], [5.19, 3.317, 14.038], [1.257, 4.437, 19.172], [4.354, 7.818, 14.798], [9.799, 1.483, 17.64], [4.677, 5.454, 15.094]]}, "structure_after_r2SCAN": {"cell_angstrom": [10.5, 10.5, 30.0], "elements": "O O O Si O O Si O O Si Si Si O O Si Si O Si O Si O Si Si Si O O Si O Si O O O Si Si O O Si O O Si O O Si O O O O O O O O O O Si O Si Si O O Si O O O O O O O O Si O O O O O O O Hf Hf Hf Hf Hf Hf O Hf O Hf O O O O Hf O Hf O O O Hf O O Hf O O O O O O Hf Hf O O O O Hf Hf O O O O O O O O O O Hf O O O O O Hf Hf Hf Hf O Hf O Hf O O O O O Hf O O O O O Pr O O W Pr O O W O O W O W Pr O O O O O O Pr", "tags": "10010000100000111011110111110010001010000100001011110011000110000111010121122221211111121222112222112211111121212121211121222121221122221212122111111111111111111111111111", "positions_angstrom": [[10.666, 5.575, 16.682], [1.394, 6.51, 7.422], [8.62, 4.161, 5.164], [10.363, 6.412, 11.022], [8.257, 10.079, 8.704], [5.277, 7.773, 5.636], [3.845, 8.242, 6.204], [9.301, 0.424, 6.602], [5.191, 8.359, 10.106], [4.896, 7.31, 8.915], [1.675, 0.043, 8.79], [8.517, 4.153, 8.292], [9.757, 8.275, 7.336], [2.667, 0.768, 7.753], [8.187, 0.086, 10.238], [7.578, 3.003, 10.634], [6.399, 2.902, 11.845], [6.628, 7.547, 6.49], [4.276, 6.041, 9.717], [2.918, 1.672, 10.874], [3.923, 2.218, 9.762], [5.942, 9.038, 11.37], [4.367, 3.67, 6.207], [3.988, 8.27, 13.219], [9.3, 9.878, 11.215], [8.851, 6.444, 11.565], [7.4, 6.499, 12.231], [0.824, 7.311, 11.958], [2.022, 5.938, 6.039], [6.277, 7.185, 8.057], [6.687, 10.318, 10.778], [3.202, 4.806, 6.072], [3.911, 0.792, 6.742], [8.727, 9.536, 7.254], [6.514, 2.579, 9.439], [3.847, 7.892, 7.808], [9.475, 0.135, 12.665], [3.892, 2.138, 5.784], [4.679, 3.568, 7.796], [0.535, 7.675, 8.142], [0.061, 2.708, 6.333], [6.328, 5.71, 11.286], [7.195, 4.681, 5.835], [7.486, 8.92, 6.422], [1.434, 8.998, 8.386], [0.747, 5.16, 5.322], [8.118, 0.52, 13.38], [3.81, 9.864, 5.961], [-0.01, 7.001, 9.522], [8.47, 1.63, 10.611], [4.839, 9.431, 12.48], [3.869, 1.757, 12.218], [7.202, 4.192, 7.372], [10.064, 4.243, 5.984], [6.978, 8.064, 12.143], [4.711, 5.763, 11.26], [5.148, 2.332, 8.725], [7.341, 6.294, 5.773], [0.371, 0.977, 8.589], [4.845, 3.046, 12.44], [2.279, 0.269, 10.304], [2.702, 7.331, 5.45], [9.688, 4.899, 7.435], [8.979, 2.593, 8.409], [5.714, 4.137, 5.357], [0.654, 3.79, 13.796], [0.364, 4.862, 11.17], [8.194, 4.369, 9.866], [9.943, 1.676, 7.457], [4.15, 4.335, 11.744], [5.21, 1.019, 7.738], [4.274, 6.84, 12.408], [10.283, 0.666, 24.331], [8.44, 6.563, 18.278], [3.293, 5.587, 16.82], [1.534, 3.059, 22.315], [3.286, 4.476, 22.796], [1.534, 1.814, 23.903], [8.54, 7.058, 23.906], [1.797, 4.683, 15.745], [6.786, 4.478, 22.796], [10.409, 5.602, 18.698], [1.818, 1.458, 18.953], [8.493, 8.169, 20.11], [2.726, 5.405, 14.264], [3.244, 1.6, 17.514], [1.649, 6.818, 18.603], [8.545, 8.308, 22.324], [10.241, 4.289, 20.637], [1.536, 5.587, 22.516], [10.287, 9.723, 22.809], [1.537, 8.308, 22.323], [1.338, 2.97, 20.211], [10.283, 9.564, 13.638], [10.29, 8.355, 24.286], [3.285, 8.357, 24.279], [8.535, 1.812, 23.901], [3.284, 3.109, 24.271], [2.456, 8.71, 13.123], [3.246, 5.528, 18.931], [10.284, 3.108, 24.276], [5.035, 0.338, 22.512], [8.507, 9.76, 18.799], [4.687, 7.078, 18.408], [6.752, 9.459, 20.704], [5.148, 9.602, 18.66], [4.881, 8.274, 20.166], [1.57, 8.164, 20.183], [5.037, 5.591, 22.508], [3.306, 3.885, 20.531], [6.783, 3.108, 24.267], [1.418, 8.008, 15.398], [3.283, 9.725, 22.805], [6.604, 0.332, 19.166], [3.29, 5.914, 24.324], [6.708, 1.695, 20.669], [8.537, 0.335, 22.517], [10.346, 9.518, 20.66], [6.709, 7.06, 19.895], [10.177, 7.048, 20.173], [3.285, 0.668, 24.327], [6.957, 4.271, 20.65], [1.533, 0.336, 22.518], [5.033, 3.065, 22.313], [6.785, 9.726, 22.805], [4.928, 1.847, 18.694], [6.787, 5.915, 24.324], [10.142, 1.724, 20.236], [8.541, 3.059, 22.315], [8.538, 5.588, 22.512], [8.5, 2.986, 20.224], [5.288, 3.162, 20.194], [5.034, 1.814, 23.897], [5.038, 7.061, 23.903], [10.286, 5.913, 24.329], [10.287, 4.474, 22.801], [7.78, 1.965, 18.566], [1.537, 7.06, 23.907], [3.294, 6.86, 20.491], [6.788, 8.357, 24.276], [3.228, 9.419, 20.692], [5.036, 8.313, 22.32], [6.783, 0.668, 24.325], [10.489, 0.174, 18.933], [8.994, 3.644, 15.574], [6.957, 4.686, 17.126], [7.217, 5.889, 13.739], [7.43, 1.634, 16.156], [5.196, 4.766, 18.894], [3.231, 8.412, 16.827], [9.233, 3.835, 18.364], [3.322, 0.087, 16.453], [8.737, 2.505, 16.996], [8.596, 6.068, 15.701], [10.026, 6.8, 14.092], [6.427, 7.078, 16.62], [0.21, 3.285, 12.199], [10.46, 1.433, 12.611], [1.671, 2.672, 11.169], [0.769, 8.05, 13.73], [8.848, 3.47, 12.14], [6.479, 6.13, 18.142], [7.493, 2.565, 13.968], [2.582, 2.967, 16.311], [1.356, 9.341, 18.517], [5.213, 3.325, 13.991], [1.538, 4.278, 18.723], [4.382, 7.936, 14.746], [10.062, 1.311, 17.142], [4.855, 5.61, 14.869]]}, "notes_on_the_results": {"known_limit": "Where our DFT code holds a lanthanide's 4f shell in the core, it uses pslibrary's PAW files with an added f projector. That projector was set by agreement with VASP, so a repeat in VASP isn't wholly independent. "}, "run_times": ["melt and quench of 2 cells with the learned potential PET-MAD, 64 runs (170 atoms): 2,576 to 5,684 s each on 4 vCPUs (AMD EPYC, Intel Xeon).", "r²SCAN relaxation in our DFT code, 128 runs (170 atoms): 158 to 1,750 s each on 16 vCPUs (AMD EPYC, Intel Xeon).", "HSE06 single point in our DFT code, 4 runs (170 atoms): 580 to 999 s each on 16 vCPUs (AMD EPYC, Intel Xeon)."]}